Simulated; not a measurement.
{"series": "Loss of an alkene from NEtMe in Ge(NEtMe)Z3, in the gas", "what_changes": "the ligand Z, which stays", "about": "These values are gathered from the members' own records, and the series may have further members that aren't given here. A pair of members is compared in the methods that have both. The methods disagree on it if two put it in opposite orders, each by more than any stated margin, and it's otherwise too close to tell if one is within that margin. Signs are counted likewise. A percentage is null where the mean size is within the margin. Agreement between methods doesn't show that they're right.", "quantities": [{"quantity": "the reaction's enthalpy at 298 K, in kJ/mol", "methods_and_checks": ["Single points, in Gaussian bases, on PBE0-D3(BJ) structures, with shared vibrational and spin–orbit terms. CCSD(T) is in a triple-zeta basis, with MP2's correction to quadruple zeta. A member may never have been made. The check that follows covers only the members that are marked as within it. On 16 measured enthalpies of reductive elimination (of H2, CH4, SiH4 or a halogen, mostly from groups 13 and 14), ωB97M-V is off by a mean of 11 kJ/mol (3.7%), and passes the marks that were set beforehand."], "members": [{"member": "GeH3(NEtMe) (Z = H)", "ωB97M-V": 77.3, "PBE0-D3(BJ)": 90.4, "r²SCAN-D4": 82.1, "ωB97M(2)": 80.2, "CCSD(T)": 75.1}, {"member": "GeMe3(NEtMe) (Z = Me)", "ωB97M-V": 77.6, "PBE0-D3(BJ)": 90.3, "r²SCAN-D4": 81.2, "ωB97M(2)": 79.3, "CCSD(T)": 74.5}, {"member": "GeCl3(NEtMe) (Z = Cl)", "ωB97M-V": 80.1, "PBE0-D3(BJ)": 93.4, "r²SCAN-D4": 83.9, "ωB97M(2)": 82.7, "CCSD(T)": 77.8}, {"member": "Ge(NEtMe)4 (Z = NEtMe, ethylmethylamido)", "ωB97M-V": 84.6, "PBE0-D3(BJ)": 96.2, "r²SCAN-D4": 87.2, "ωB97M(2)": 85.3}], "agreement": {"margin": 4.0, "all methods": {"on_each_member's_sign": {"agree": 4, "disagree": 0}, "on_each_pair's_order": {"agree": 2, "disagree": 0, "too_close_to_tell": 4}}, "PBE0-D3(BJ) against ωB97M-V": {"on_each_member's_sign": {"agree": 4, "disagree": 0}, "on_each_pair's_order": {"agree": 2, "disagree": 0, "too_close_to_tell": 4}, "mean_difference": 12.7, "mean_absolute_difference_as_percent_of_the_mean_size": 15.9, "mean_absolute_difference_in_changes_between_members_as_percent_of_their_mean_size": 22.5}, "r²SCAN-D4 against ωB97M-V": {"on_each_member's_sign": {"agree": 4, "disagree": 0}, "on_each_pair's_order": {"agree": 2, "disagree": 0, "too_close_to_tell": 4}, "mean_difference": 3.7, "mean_absolute_difference_as_percent_of_the_mean_size": 4.6, "mean_absolute_difference_in_changes_between_members_as_percent_of_their_mean_size": 27.9}, "ωB97M(2) against ωB97M-V": {"on_each_member's_sign": {"agree": 4, "disagree": 0}, "on_each_pair's_order": {"agree": 2, "disagree": 0, "too_close_to_tell": 4}, "mean_difference": 1.98, "mean_absolute_difference_as_percent_of_the_mean_size": 2.5, "mean_absolute_difference_in_changes_between_members_as_percent_of_their_mean_size": 30.7}, "CCSD(T) against ωB97M-V": {"on_each_member's_sign": {"agree": 3, "disagree": 0}, "on_each_pair's_order": {"agree": 0, "disagree": 0, "too_close_to_tell": 3}, "mean_difference": -2.53, "mean_absolute_difference_as_percent_of_the_mean_size": 3.2, "mean_absolute_difference_in_changes_between_members_as_percent_of_their_mean_size": null}}}, {"quantity": "the saddle point's enthalpy over the separate reactants at 298 K, in kJ/mol", "methods_and_checks": ["Single points, in Gaussian bases, on PBE0-D3(BJ) structures, with shared vibrational and spin–orbit terms. CCSD(T) is in a triple-zeta basis, with MP2's correction to quadruple zeta. A member may never have been made. The check that follows covers only the members that are marked as within it. A check on 9 measured activation energies (of β-hydride elimination from alkyls of B, Al and Ga, and of the decay of SiH4, Si2H6 and GeH4) missed its marks, as only 5 gave a saddle in PBE0. With ωB97M-V added for such saddles, 9 of the same cases give one, and ωB97M-V is off by a mean of 10 kJ/mol (6.3%), and most on Si2H6, whose saddle lies under its products. Its changes between like molecules are 83% off, and too few are clear for a verdict."], "members": [{"member": "GeH3(NEtMe) (Z = H)", "ωB97M-V": 268.2, "PBE0-D3(BJ)": 261.1, "r²SCAN-D4": 254.6, "ωB97M(2)": 269.5, "CCSD(T)": 267.9}, {"member": "GeMe3(NEtMe) (Z = Me)", "ωB97M-V": 257.0, "PBE0-D3(BJ)": 251.4, "r²SCAN-D4": 246.7, "ωB97M(2)": 258.6, "CCSD(T)": 257.5}, {"member": "GeCl3(NEtMe) (Z = Cl)", "ωB97M-V": 302.1, "PBE0-D3(BJ)": 284.8, "r²SCAN-D4": 268.5, "ωB97M(2)": 300.8, "CCSD(T)": 298.7}, {"member": "Ge(NEtMe)4 (Z = NEtMe, ethylmethylamido)", "ωB97M-V": 274.5, "PBE0-D3(BJ)": 269.1, "r²SCAN-D4": 263.8, "ωB97M(2)": 275.1}], "agreement": {"margin": 4.0, "all methods": {"on_each_member's_sign": {"agree": 4, "disagree": 0}, "on_each_pair's_order": {"agree": 6, "disagree": 0}}, "PBE0-D3(BJ) against ωB97M-V": {"on_each_member's_sign": {"agree": 4, "disagree": 0}, "on_each_pair's_order": {"agree": 6, "disagree": 0}, "mean_difference": -8.85, "mean_absolute_difference_as_percent_of_the_mean_size": 3.2, "mean_absolute_difference_in_changes_between_members_as_percent_of_their_mean_size": 26.3}, "r²SCAN-D4 against ωB97M-V": {"on_each_member's_sign": {"agree": 4, "disagree": 0}, "on_each_pair's_order": {"agree": 6, "disagree": 0}, "mean_difference": -17.1, "mean_absolute_difference_as_percent_of_the_mean_size": 6.2, "mean_absolute_difference_in_changes_between_members_as_percent_of_their_mean_size": 51.4}, "ωB97M(2) against ωB97M-V": {"on_each_member's_sign": {"agree": 4, "disagree": 0}, "on_each_pair's_order": {"agree": 6, "disagree": 0}, "mean_difference": 0.55, "mean_absolute_difference_as_percent_of_the_mean_size": 0.4, "mean_absolute_difference_in_changes_between_members_as_percent_of_their_mean_size": 6.6}, "CCSD(T) against ωB97M-V": {"on_each_member's_sign": {"agree": 3, "disagree": 0}, "on_each_pair's_order": {"agree": 3, "disagree": 0}, "mean_difference": -1.07, "mean_absolute_difference_as_percent_of_the_mean_size": 0.5, "mean_absolute_difference_in_changes_between_members_as_percent_of_their_mean_size": 8.6}}}]}